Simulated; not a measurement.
{"material": "NbCr₂ on 3C-SiC(001)", "family": "contacts to silicon carbide", "design": {"semiconductor": "3C-SiC", "face": "(001)", "contact": "NbCr2"}, "name": "NbCr₂ on 3C-SiC(001)", "semiconductor": "3C-SiC", "semiconductor_face": "(001)", "contact": "NbCr2", "contact_structure": "relaxed from COD 1524739", "contact_space_group": "Fd-3m", "spin": "none, so any magnetic order is left out", "terminating_element": null, "segregated_element": null, "method": "Periodic cells of alternating semiconductor and contact, each with two interfaces and its own orientation of the contact, which takes the strain. The learned potential PET-MAD chose each cell's endings and arrangement. Our DFT code then relaxed all but the semiconductor's middle in r²SCAN (PAW, 480 eV). A barrier joins r²SCAN's Fermi level to the bulk's HSE06 band edges through the electrostatic potential in that middle, with spin–orbit coupling in the valence edge. It and the interface energy are means of the cell's two interfaces. The interface energy is against the bulk semiconductor and the strained contact, whose strain energy is the learned potential's, at the chemical potentials given, which are in the middle of any range that is left free, and against the pure element for any added atoms. That with no reservoir has each cell at the potentials that favour it least, of those that the two crystals allow. A relaxation has settled once its forces are under 0.12 eV/Å and the next step promises under 0.03 eV, or once they are under 0.35 eV/Å and two steps have gained under 0.03 eV.", "check_against_measurements": {"summary": "This method failed its comparison with measurements on such contacts. Against 8 published barriers of cleanly laid or reacted contacts on bare 6H-SiC, it was 0.39 eV off (root mean square), and 0.18 eV too high on average. Seven more, on oxygen-covered 3C-SiC, were 0.71 eV too low. Over all 15, the difference between two contacts was 0.51 eV off, which is worse than the 0.41 eV of predicting none, and had the right sign in only 12 of 23 pairs that differ by 0.2 eV or more. Most compounds, and interface energies, are unchecked. The calculated gaps are 0.11 to 0.14 eV under the measured ones in Hara's thesis (Kyoto University). So these values are this method's, and aren't known to be a real contact's.", "properties": {}}, "notes": ["with one cell, the barrier is that of the arrangement found, and another search could give a different one", "every interface is clean and at 0 K; the search lets the outer 3 to 4 Å of each crystal mix, which for a reactive metal can take up most or all of the contact, as that may be only 11 Å thick", "the search is short and can miss the lowest arrangement, and the barriers have no image lowering or band bending", "the k-mesh is shifted to leave out the zone's centre, so states at a band's very edge aren't sampled; a negative barrier means that the Fermi level lies in the band, and its size is rough", "VASP supplied the band edges' small steps from the k-mesh to the true extrema, and the spin–orbit shift"], "electron_barrier_eV": 0.43, "hole_barrier_eV": 1.8, "hse06_band_gap_eV": 2.22, "interface_energy_J_per_m2": 1.94, "interface_energy_with_no_reservoir_J_per_m2": 2.18, "values_are": "means over the cells", "cells_without_a_result": 0, "barrier_standard_error_eV": 0.27, "barrier_standard_error_is": "from the 0.27 eV by which such a contact's cells usually scatter", "chemical_potentials_against_the_elements_eV": {"Si": -0.36, "C": -0.36, "Nb": -0.04, "Cr": -0.02}, "cells": [{"contact_face": "(100)", "contact_strains_percent": [-0.4, -0.4], "area_angstrom2": 47.4, "formula": "C45Cr31Nb16Si49", "electron_barrier_eV": 0.43, "hole_barrier_eV": 1.8, "interface_energy_J_per_m2": 1.94, "rough_electron_barriers_at_the_semiconductors_upper_and_lower_faces_from_the_field_in_its_middle_eV": [0.38, 0.48], "k_mesh": [4, 4, 1], "largest_force_eV_per_angstrom": 0.058, "relaxation_settled": true, "thickest_mixed_layer_angstrom": 0.3, "contact_atoms": 47, "contact_atoms_over_3.6_angstrom_from_the_semiconductors": 28, "structure_from_the_learned_potential": {"lattice_angstrom": [[3.079, 6.157, 0.0], [-6.157, 3.079, 0.0], [3.478, 0.476, 34.157]], "species": ["Cr", "Cr", "Cr", "Cr", "Nb", "Nb", "Cr", "Cr", "Cr", "Cr", "Nb", "Nb", "Si", "Si", "Cr", "Cr", "Si", "Si", "C", "C", "C", "C", "C", "Si", "Si", "Si", "Si", "Si", "C", "C", "C", "C", "C", "Si", "Si", "Si", "Si", "Si", "C", "C", "C", "C", "C", "Si", "Si", "Si", "Si", "Si", "C", "C", "C", "C", "C", "Si", "Si", "Si", "Si", "Si", "C", "C", "C", "C", "C", "Si", "Si", "Si", "Si", "Si", "C", "C", "C", "C", "C", "Si", "Si", "Si", "Si", "Si", "C", "C", "C", "C", "C", "Si", "Si", "Si", "Si", "Si", "C", "C", "C", "C", "C", "Si", "Si", "Si", "Si", "Si", "C", "C", "C", "C", "C", "Si", "Si", "Si", "Si", "Cr", "Si", "Nb", "Nb", "Cr", "Cr", "Cr", "Cr", "Nb", "Nb", "Cr", "Cr", "Cr", "Cr", "Nb", "Nb", "Cr", "Cr", "Cr", "Cr", "Nb", "Nb", "Cr", "Cr", "Cr", "Cr", "Nb", "Nb", "Cr", "Cr", "Cr", "Cr", "Nb", "Nb"], "cartesian_positions_angstrom": [[-2.944, 7.807, -14.221], [-0.658, 0.948, -14.215], [-2.179, 5.511, -14.189], [-1.415, 3.225, -14.144], [-0.26, 7.455, -13.306], [1.257, 2.821, -13.252], [1.689, 5.536, -12.596], [-5.234, 3.297, -12.541], [-0.613, 4.701, -12.462], [-2.979, 4.006, -12.3], [-2.539, 6.627, -11.577], [-1.194, 2.022, -11.303], [-3.874, 2.24, -10.827], [1.089, 4.049, -10.825], [0.173, 6.244, -10.657], [2.87, 5.926, -10.555], [-4.575, 4.619, -10.497], [-1.58, 4.492, -10.288], [-1.533, 6.117, -9.342], [-4.638, 6.106, -9.293], [-4.62, 3.112, -9.268], [-1.526, 3.02, -9.225], [1.523, 6.219, -9.207], [-3.061, 6.191, -8.247], [-3.071, 3.066, -8.184], [-0.01, 3.049, -8.182], [-0.035, 6.179, -8.147], [-6.143, 3.083, -8.108], [-3.076, 4.639, -7.116], [0.01, 4.612, -7.096], [-3.078, 7.684, -7.084], [-0.022, 7.705, -7.066], [0.007, 1.545, -7.056], [-1.544, 4.622, -6.006], [-4.599, 4.627, -5.991], [1.536, 4.613, -5.991], [-1.546, 1.541, -5.982], [-1.546, 7.696, -5.976], [-4.617, 3.083, -4.902], [1.54, 3.081, -4.9], [1.539, 6.155, -4.904], [-1.542, 3.084, -4.907], [-1.54, 6.154, -4.902], [0.0, 6.157, -3.81], [-3.079, 3.079, -3.81], [-3.079, 6.157, -3.81], [0.0, 0.0, -3.81], [0.0, 3.079, -3.81], [-3.079, 1.539, -2.721], [-3.079, 4.618, -2.721], [-3.079, 7.696, -2.721], [0.0, 1.539, -2.721], [0.0, 4.618, -2.721], [1.539, 4.618, -1.633], [-1.539, 1.539, -1.633], [-1.539, 4.618, -1.633], [-1.539, 7.696, -1.633], [-4.618, 4.618, -1.633], [1.539, 6.157, -0.544], [-1.539, 3.079, -0.544], [-1.539, 6.157, -0.544], [-4.618, 3.079, -0.544], [1.539, 3.079, -0.544], [-3.079, 6.157, 0.544], [0.0, 0.0, 0.544], [0.0, 3.079, 0.544], [0.0, 6.157, 0.544], [-3.079, 3.079, 0.544], [-3.079, 7.696, 1.633], [0.0, 1.539, 1.633], [0.0, 4.618, 1.633], [-3.079, 1.539, 1.633], [-3.079, 4.618, 1.633], [-1.539, 4.618, 2.721], [-1.539, 7.696, 2.721], [-4.618, 4.618, 2.721], [1.539, 4.618, 2.721], [-1.539, 1.539, 2.721], [-1.539, 6.157, 3.81], [-4.618, 3.079, 3.81], [1.539, 3.079, 3.81], [1.539, 6.157, 3.81], [-1.539, 3.079, 3.81], [0.01, 3.081, 4.894], [-0.005, 6.154, 4.894], [-3.084, 3.075, 4.895], [-3.081, 6.156, 4.906], [0.005, -0.004, 4.894], [0.022, 1.535, 5.972], [-3.099, 4.611, 5.988], [-0.011, 4.627, 5.987], [0.008, 7.686, 5.993], [-3.076, 7.699, 6.014], [-1.504, 1.553, 7.041], [-1.567, 4.56, 7.073], [1.521, 4.657, 7.081], [-1.517, 7.704, 7.101], [-4.622, 4.582, 7.108], [-1.642, 6.069, 8.144], [1.407, 3.126, 8.16], [-1.576, 3.039, 8.165], [1.677, 6.189, 8.168], [-4.52, 3.097, 8.246], [-3.259, 5.82, 9.159], [-0.148, 2.987, 9.346], [0.753, 7.132, 9.436], [-5.89, 3.439, 9.466], [-1.62, 7.556, 9.629], [-0.942, 5.271, 9.817], [-2.988, 3.343, 10.102], [1.642, 4.784, 10.319], [-4.871, 5.188, 11.225], [-0.927, 1.457, 11.268], [-2.605, 5.986, 11.412], [-0.248, 6.787, 11.477], [-2.194, 8.737, 12.057], [-0.619, 4.033, 12.127], [-3.332, 4.442, 12.998], [-2.56, 2.185, 13.019], [1.307, 5.996, 13.038], [-4.097, 6.791, 13.046], [0.148, 1.769, 13.881], [-1.402, 6.39, 13.896], [-1.778, 3.69, 14.747], [-3.318, 8.329, 14.752], [0.52, 4.451, 14.753], [-4.103, 2.93, 14.749], [-3.705, 5.619, 15.629], [0.904, 7.162, 15.634], [-1.01, 5.224, 16.496], [-5.636, 3.699, 16.497], [-0.241, 2.922, 16.507], [-1.788, 7.545, 16.502], [1.678, 4.85, 17.369], [-2.937, 3.312, 17.366], [-0.258, 6.756, 18.249], [-4.865, 5.244, 18.244], [-1.014, 1.385, 18.241], [-2.546, 6.006, 18.242], [-2.177, 8.69, 19.102], [-0.623, 4.085, 19.128]]}, "structure_relaxed_in_r2scan": {"lattice_angstrom": [[3.079, 6.157, 0.0], [-6.157, 3.079, 0.0], [3.439, 0.517, 34.108]], "species": ["Cr", "Cr", "Cr", "Cr", "Nb", "Nb", "Cr", "Cr", "Cr", "Cr", "Nb", "Nb", "Si", "Si", "Cr", "Cr", "Si", "Si", "C", "C", "C", "C", "C", "Si", "Si", "Si", "Si", "Si", "C", "C", "C", "C", "C", "Si", "Si", "Si", "Si", "Si", "C", "C", "C", "C", "C", "Si", "Si", "Si", "Si", "Si", "C", "C", "C", "C", "C", "Si", "Si", "Si", "Si", "Si", "C", "C", "C", "C", "C", "Si", "Si", "Si", "Si", "Si", "C", "C", "C", "C", "C", "Si", "Si", "Si", "Si", "Si", "C", "C", "C", "C", "C", "Si", "Si", "Si", "Si", "Si", "C", "C", "C", "C", "C", "Si", "Si", "Si", "Si", "Si", "C", "C", "C", "C", "C", "Si", "Si", "Si", "Si", "Cr", "Si", "Nb", "Nb", "Cr", "Cr", "Cr", "Cr", "Nb", "Nb", "Cr", "Cr", "Cr", "Cr", "Nb", "Nb", "Cr", "Cr", "Cr", "Cr", "Nb", "Nb", "Cr", "Cr", "Cr", "Cr", "Nb", "Nb", "Cr", "Cr", "Cr", "Cr", "Nb", "Nb"], "cartesian_positions_angstrom": [[-2.912, 7.759, -14.196], [-0.629, 0.91, -14.204], [-2.137, 5.443, -14.164], [-1.396, 3.181, -14.124], [-0.203, 7.425, -13.304], [1.253, 2.787, -13.208], [1.716, 5.532, -12.617], [-5.199, 3.293, -12.544], [-0.569, 4.68, -12.426], [-2.945, 3.959, -12.299], [-2.501, 6.625, -11.645], [-1.216, 1.989, -11.23], [-3.863, 2.24, -10.806], [1.199, 4.11, -10.742], [0.155, 6.25, -10.639], [2.882, 5.947, -10.55], [-4.555, 4.637, -10.5], [-1.596, 4.51, -10.275], [-1.54, 6.134, -9.346], [-4.66, 6.084, -9.265], [-4.613, 3.118, -9.268], [-1.53, 3.052, -9.199], [1.532, 6.234, -9.206], [-3.072, 6.184, -8.24], [-3.07, 3.076, -8.165], [-0.018, 3.046, -8.162], [-0.016, 6.179, -8.147], [-6.154, 3.078, -8.117], [-3.08, 4.64, -7.103], [0.008, 4.617, -7.088], [-3.079, 7.686, -7.085], [-0.021, 7.703, -7.067], [0.002, 1.532, -7.052], [-1.544, 4.623, -6.004], [-4.606, 4.625, -5.989], [1.538, 4.616, -5.992], [-1.545, 1.536, -5.981], [-1.548, 7.695, -5.98], [-4.617, 3.081, -4.899], [1.539, 3.081, -4.898], [1.538, 6.154, -4.898], [-1.541, 3.083, -4.905], [-1.541, 6.155, -4.899], [0.0, 6.157, -3.81], [-3.079, 3.079, -3.81], [-3.079, 6.157, -3.81], [0.0, 0.0, -3.81], [0.0, 3.079, -3.81], [-3.079, 1.539, -2.721], [-3.079, 4.618, -2.721], [-3.079, 7.696, -2.721], [0.0, 1.539, -2.721], [0.0, 4.618, -2.721], [1.539, 4.618, -1.633], [-1.539, 1.539, -1.633], [-1.539, 4.618, -1.633], [-1.539, 7.696, -1.633], [-4.618, 4.618, -1.633], [1.539, 6.157, -0.544], [-1.539, 3.079, -0.544], [-1.539, 6.157, -0.544], [-4.618, 3.079, -0.544], [1.539, 3.079, -0.544], [-3.079, 6.157, 0.544], [0.0, 0.0, 0.544], [0.0, 3.079, 0.544], [0.0, 6.157, 0.544], [-3.079, 3.079, 0.544], [-3.079, 7.696, 1.633], [0.0, 1.539, 1.633], [0.0, 4.618, 1.633], [-3.079, 1.539, 1.633], [-3.079, 4.618, 1.633], [-1.539, 4.618, 2.721], [-1.539, 7.696, 2.721], [-4.618, 4.618, 2.721], [1.539, 4.618, 2.721], [-1.539, 1.539, 2.721], [-1.539, 6.157, 3.81], [-4.618, 3.079, 3.81], [1.539, 3.079, 3.81], [1.539, 6.157, 3.81], [-1.539, 3.079, 3.81], [0.009, 3.085, 4.897], [-0.004, 6.156, 4.896], [-3.083, 3.076, 4.899], [-3.08, 6.157, 4.908], [0.004, -0.003, 4.897], [0.018, 1.536, 5.97], [-3.096, 4.611, 5.986], [-0.007, 4.632, 5.982], [0.012, 7.687, 6.0], [-3.071, 7.702, 6.012], [-1.5, 1.554, 7.054], [-1.559, 4.565, 7.064], [1.523, 4.656, 7.078], [-1.515, 7.712, 7.09], [-4.626, 4.589, 7.097], [-1.642, 6.077, 8.137], [1.418, 3.125, 8.136], [-1.543, 3.051, 8.15], [1.676, 6.183, 8.183], [-4.553, 3.098, 8.231], [-3.258, 5.813, 9.145], [-0.126, 3.0, 9.339], [0.729, 7.122, 9.446], [-5.914, 3.446, 9.445], [-1.644, 7.574, 9.591], [-0.959, 5.288, 9.823], [-2.98, 3.321, 10.08], [1.63, 4.774, 10.301], [-4.89, 5.198, 11.227], [-0.929, 1.465, 11.264], [-2.644, 5.973, 11.403], [-0.247, 6.786, 11.503], [-2.207, 8.734, 12.024], [-0.655, 4.02, 12.132], [-3.346, 4.404, 12.992], [-2.578, 2.173, 13.015], [1.289, 6.003, 13.035], [-4.099, 6.788, 13.038], [0.137, 1.759, 13.845], [-1.418, 6.382, 13.856], [-1.797, 3.675, 14.752], [-3.329, 8.334, 14.728], [0.518, 4.452, 14.736], [-4.116, 2.923, 14.734], [-3.714, 5.609, 15.606], [0.887, 7.158, 15.624], [-1.012, 5.216, 16.484], [-5.649, 3.692, 16.478], [-0.258, 2.921, 16.481], [-1.801, 7.529, 16.476], [1.67, 4.846, 17.344], [-2.948, 3.293, 17.355], [-0.269, 6.756, 18.242], [-4.852, 5.243, 18.194], [-1.031, 1.378, 18.226], [-2.556, 5.997, 18.209], [-2.194, 8.685, 19.084], [-0.629, 4.081, 19.105]]}}], "notes_on_the_results": {"notes": ["the search could add or remove atoms at the chemical potentials given, as if from a reservoir, and the interface energy includes what that gained; had the two crystals been their only source, with pure elements left over, the same cells would give 2.18 J/m², or less if those elements reacted in turn"]}, "run_times": ["structure search with the learned potential PET-MAD (141 atoms): 852 s on 16 vCPUs (AMD EPYC).", "r²SCAN relaxation in our DFT code (141 atoms): 97 s on 16 vCPUs (AMD EPYC).", "r²SCAN single point in our DFT code (141 atoms): 496 s on 16 vCPUs (AMD EPYC)."]}